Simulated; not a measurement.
{"formula": "ZrTi2", "space_group": "Cmcm", "property": "Bader charges", "method": {"name": "r²SCAN, with Bader's analysis of the density", "program": "our DFT code", "known_error": "In our tests on over 100 crystals, our DFT code's and VASP's mean charges of an element differed by 0.01 e in the median, and by about 0.3 e at most, in perchlorates, where our DFT code's match a calculation with all the electrons."}, "notes": ["A Bader charge is not an oxidation state: in a salt it's usually smaller, and in an alloy it also counts how the atoms share the space.", "Our own script averages the atoms' charges, and gives any maximum of the density on a bond between two like atoms of a non-metal or metalloid to those atoms.", "Electrons between the atoms, as in an electride, count as an atom's unless the density has a maximum there."], "caution": "The crystal's structure or ground state is in some doubt; see the notes after the results.", "structure": {"cell": {"a": 3.067, "b": 15.754, "c": 4.816}, "sites": [["Zr", "4c", 0, 0.1087, 0.25], ["Ti", "4c", 0, 0.444, 0.25], ["Ti", "4c", 0, 0.7783, 0.25]], "relaxed_in": "r²SCAN", "starting_structure": "a calculated one from the Open Quantum Materials Database"}, "values": {"mean_charges_e": {"Zr": -0.24, "Ti": 0.12}, "mean_basin_volumes_Å3": {"Zr": 23.0, "Ti": 17.6}}, "ground_state": {"method": "r²SCAN", "program": "our DFT code", "energy_above_hull_meV_per_atom": 73, "magnetic_order": "none"}, "notes_on_the_results": {"notes": ["The remaining notes are on the crystal's structure and ground state.", "Another structure of this formula, one from the Materials Project in space group P6/mmm, lies 40 meV per atom below the crystal."]}, "run_times": {"this_property": ["Our DFT code, r²SCAN single point with Bader charges (6 atoms, 800 k-points): 47 s on 4 vCPUs (Intel Xeon)."]}}